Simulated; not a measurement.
{"formula": "YbCu4Cd", "space_group": "F-43m", "property": "orbital make-up of the electronic states", "method": {"name": "r²SCAN, with Löwdin's projections of the states", "program": "our DFT code", "known_error": "In our tests on 61 crystals, our DFT code and VASP agreed within 0.05 eV on a centre and 1 point on a share nine times in ten, but another choice of orbitals often changes a share by 10 to 60% of itself, and typically moves a centre by 0.1 eV, or by 0.3 for an early metal's d and 0.7 for a metal's p."}, "notes": ["Our DFT code projects the states on free atoms' orbitals, made orthogonal by Löwdin's method, and our own script averages over energy, so counts and shares are approximate.", "A shell's centre is the mean energy of the middle 80% of its filled states, over all its element's atoms, and its marks are the means around their 10% and 90% points. Its count includes its share of the bonds, so a formally empty shell has one too.", "In our tests against measurement (in arXiv:1505.05245 and arXiv:2007.11150), r²SCAN put the d states of Zn and Cd 1.6 to 3.2 eV too high.", "Energies are from the Fermi level, and states are counted down to −12 eV, or −17 for Yb 5d and Cd 4d. A shell may have gaps between its marks, so its centre is a mean and needn't be a level. Weight in a distant band can pull a mark far out, and the centre too.", "Densities of states are of both spins, and are converged to about 5%, except beside narrow peaks and in dips. Those at the Fermi level are averaged over about 0.1 eV, so beside a steep edge they take in its tail.", "The rest of the states lies in shells that aren't named, such as most elements' outer s, or in no orbital, as between the atoms. Most metals' empty p shells aren't projected on, so their neighbours' counts and shares take in part of that weight.", "The d shell of Yb is wide enough to take in part of the neighbours' states, so its weight in the filled states and at the Fermi level can be too high.", "These states are calculated without spin–orbit coupling, which would split Yb 4f.", "The remaining notes are on the crystal's structure and ground state.", "r²SCAN binds trivalent Yb too weakly, by about 0.6 eV for each Yb atom beyond its usual error, and divalent YbCl₂ by 0.4, in our tests against measurement. It also puts Yb's filled 4f levels too high, which narrows the gap of a compound of divalent Yb or closes it."], "caution": "The crystal's structure or ground state is in some doubt; see the notes after the results.", "values": {"filled_shells": {"Yb 5d": {"electrons_per_atom": 2.8, "centre_eV": -3.07, "lower_mark_eV": -6.4, "upper_mark_eV": -0.3}, "Yb 4f": {"electrons_per_atom": 13.7, "centre_eV": -0.35, "lower_mark_eV": -0.5, "upper_mark_eV": -0.3}, "Cu 3d": {"electrons_per_atom": 9.8, "centre_eV": -3.06, "lower_mark_eV": -4.1, "upper_mark_eV": -2.1}, "Cd 4d": {"electrons_per_atom": 9.9, "centre_eV": -9.13, "lower_mark_eV": -9.2, "upper_mark_eV": -9.1}}, "states_at_the_fermi_level_per_eV_per_atom": 0.72, "mean_states_per_eV_per_atom_in_ranges_from_the_fermi_level": {"−1.5 to 0 eV": 1.86, "−0.3 to 0 eV": 1.41, "0 to 0.3 eV": 0.46, "0 to 1.5 eV": 0.24}, "shares_at_the_fermi_level_percent": {"Yb 4f": 30, "Yb 5d": 24, "Cu 3d": 16, "the rest": 31}, "states_at_the_fermi_level_per_eV_per_atom_of_its_element": {"Yb 5d": 1.03, "Yb 4f": 1.28, "Cu 3d": 0.17, "Cd 4d": 0.006}}, "structure": {"cell": {"a": 7.13}, "sites": [["Yb", "4a", 0, 0, 0], ["Cu", "16e", 0.6242, 0.6242, 0.6242], ["Cd", "4c", 0.25, 0.25, 0.25]], "relaxed_in": "r²SCAN", "starting_structure": "a measured one from the Crystallography Open Database"}, "ground_state": {"method": "r²SCAN", "program": "our DFT code", "energy_above_hull_meV_per_atom": 0, "magnetic_order": "none"}, "notes_on_the_results": {"notes": ["Within 1.5 eV of the Fermi level the density of states, per eV and atom and averaged over about 0.1 eV, is highest (10.68) at −0.35 eV. It stays above half of that from −0.42 to −0.28 eV. Within 1.5 eV of the Fermi level it is lowest (0.042) at +1.25 eV.", "The remaining notes are on the crystal's structure and ground state.", "Spin–orbit coupling takes the ground state's density of states at the Fermi level from 0.72 to 0.89 per eV per atom. So large a change may come from a sharp peak, and is then unreliable."]}, "run_times": {"this_property": ["Our DFT code, r²SCAN single point with density of states (6 atoms, 9×9×9 k-mesh, 16×16×16 k-mesh for the density of states): 34 s on 4 vCPUs (AMD EPYC)."]}}